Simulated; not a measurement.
{"formula": "Y8ZnTe4S3", "space_group": "R-3m", "property": "orbital make-up of the electronic states", "method": {"name": "r²SCAN+rVV10, with Löwdin's projections of the states", "program": "our DFT code", "known_error": "In our tests on 61 crystals, our DFT code and VASP agreed within 0.05 eV on a centre and 1 point on a share nine times in ten, but another choice of orbitals often changes a share by 10 to 60% of itself, and typically moves a centre by 0.1 eV, or by 0.3 for an early metal's d and 0.7 for a metal's p."}, "notes": ["Our DFT code projects the states on free atoms' orbitals, made orthogonal by Löwdin's method, and our own script averages over energy, so counts and shares are approximate.", "A shell's centre is the mean energy of the middle 80% of its filled states, over all its element's atoms, and its marks are the means around their 10% and 90% points. Its count includes its share of the bonds, so a formally empty shell has one too.", "In our tests against measurement (in arXiv:1505.05245 and arXiv:2007.11150), r²SCAN put the d states of Zn and Cd 1.6 to 3.2 eV too high.", "Energies are from the Fermi level, and states are counted down to −17 eV. A shell may have gaps between its marks, so its centre is a mean and needn't be a level. Weight in a distant band can pull a mark far out, and the centre too.", "Densities of states are of both spins, and are converged to about 5%, except beside narrow peaks and in dips. Those at the Fermi level are averaged over about 0.1 eV, so beside a steep edge they take in its tail.", "The rest of the states lies in shells that aren't named, such as most elements' outer s, or in no orbital, as between the atoms. Most metals' empty p shells aren't projected on, so their neighbours' counts and shares take in part of that weight.", "The d shell of Y is wide enough to take in part of the neighbours' states, so its weight in the filled states and at the Fermi level can be too high.", "These states are calculated without spin–orbit coupling, which would split Te 5p."], "values": {"filled_shells": {"Y 4d": {"electrons_per_atom": 2.2, "centre_eV": -3.01, "lower_mark_eV": null, "upper_mark_eV": -0.3}, "Zn 3d": {"electrons_per_atom": 9.9, "centre_eV": -7.16, "lower_mark_eV": -7.2, "upper_mark_eV": -7.1}, "Te 5s": {"electrons_per_atom": 1.6, "centre_eV": -12.47, "lower_mark_eV": -12.8, "upper_mark_eV": -11.9}, "Te 5p": {"electrons_per_atom": 4.6, "centre_eV": -4.07, "lower_mark_eV": -5.5, "upper_mark_eV": -2.9}, "S 3p": {"electrons_per_atom": 4.6, "centre_eV": -5.37, "lower_mark_eV": -6.1, "upper_mark_eV": -4.3}}, "states_at_the_fermi_level_per_eV_per_atom": 0.55, "mean_states_per_eV_per_atom_in_ranges_from_the_fermi_level": {"−1.5 to 0 eV": 0.42, "−0.3 to 0 eV": 0.48, "0 to 0.3 eV": 0.37, "0 to 1.5 eV": 0.51}, "shares_at_the_fermi_level_percent": {"Y 4d": 78, "Te 5p": 7, "S 3p": 2, "the rest": 13}, "states_at_the_fermi_level_per_eV_per_atom_of_its_element": {"Y 4d": 0.86, "Zn 3d": 0.017, "Te 5s": 0.007, "Te 5p": 0.15, "S 3p": 0.058}}, "structure": {"cell": {"a": 8.197, "c": 20.909}, "sites": [["Y", "6c", 0, 0, 0.2643], ["Y", "18h", 0.1671, 0.8329, 0.5952], ["Zn", "3a", 0, 0, 0], ["Te", "3b", 0, 0, 0.5], ["Te", "9d", 0.5, 0, 0.5], ["S", "9e", 0.5, 0, 0]], "relaxed_in": "r²SCAN+rVV10", "starting_structure": "a calculated one from the Alexandria database"}, "ground_state": {"method": "r²SCAN+rVV10", "program": "our DFT code", "energy_above_hull_meV_per_atom": 34, "magnetic_order": "none"}, "notes_on_the_results": {"notes": ["Part of Y 4d lies far down, among the s bands, which pull its lower mark down to −8.9 eV, so that isn't given as a value.", "Within 1.5 eV of the Fermi level the density of states, per eV and atom and averaged over about 0.1 eV, is highest (0.82) at the upper end of that range. Within 1.5 eV of the Fermi level it is lowest (0.011) at the lower end of that range."]}, "run_times": {"this_property": ["Our DFT code, r²SCAN+rVV10 single point with density of states (16 atoms, 6×6×6 k-mesh, 10×10×10 k-mesh for the density of states): 50 s on 16 vCPUs (AMD EPYC)."]}}